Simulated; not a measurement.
{"formula": "NbRh3", "space_group": "Pm-3m", "property": "surface energy and work function", "of": {"face": "(1 0 0)", "terminations": ["2 Rh, with NbRh at 1.93 Å beneath it as cut", "NbRh, with 2 Rh at 1.93 Å beneath it as cut"]}, "method": {"name": "r²SCAN on a slab", "program": "dft", "known_error": "In our r²SCAN tests, work functions were 0.2 eV too low on average and up to 0.7 (37 faces of 16 crystals), and five elements' mean surface energies within 21% of measurement; compounds' are untested."}, "notes": ["The surface stress is rough: in our test on one face of a metal, it went from 0.8 to 1.9 N/m with the mesh and the thickness.", "The cut breaks 26.8 Nb–Rh (2.73 Å) and 26.8 Rh–Rh (2.73 Å) bonds per nm², for the two new faces together.", "The slab's two sides differ, so its energy and stress are their means, and any pair of numbers is in the order of the terminations.", "The slab is bare and stoichiometric. A learned potential (PET-OMat) chose its cut and starting positions, from which r²SCAN relaxed it, with its middle held. A reconstruction may have been missed, and no other thickness was tried.", "The remaining notes are on the crystal's structure and ground state.", "A real form can lie above another if it is made at high pressure or temperature. DFT can also misrank two forms, as r²SCAN puts rutile above anatase, and hcp Co above bcc."], "caution": "The crystal's structure or ground state is in some doubt; see the notes after the results.", "structure": {"cell": {"a": 3.866}, "sites": [["Nb", "1a", 0, 0, 0], ["Rh", "3c", 0, 0.5, 0.5]], "relaxed_in": "r²SCAN", "starting_structure": "a measured one from the Crystallography Open Database", "slab": {"atoms": 16, "thickness_A": 15.5, "surface_cell": {"a": 3.87, "b": 3.87, "gamma": 90.0}}}, "values": {"mean_surface_energy_J_per_m2": 2.81, "work_function_eV": [4.52, 4.77], "mean_tensile_surface_stress_averaged_over_directions_N_per_m": 2.2, "outer_atoms_move_out_from_slab_middle_A": [{"Rh": -0.1}, {"Nb": -0.11, "Rh": 0.01}]}, "ground_state": {"method": "r²SCAN", "program": "dft", "energy_above_hull_meV_per_atom": 7, "magnetic_order": "none"}, "notes_on_the_results": {"notes": ["The remaining notes are on the crystal's structure and ground state.", "The crystal lies 7 meV per atom above another structure of this formula, one from the Materials Project in space group P6_3/mmc."]}, "run_times": {"this_property": ["The learned potential PET-OMat, screening and relaxations of candidate slabs, 3 runs (at most 112 atoms): from 25 s (1 face) to 48 s (8 faces) on 16 vCPUs (Intel Xeon), summing to 99 s.", "r²SCAN relaxation in a fixed cell, 4 runs (cell with vacuum, 4 steps): from 33 s (28 atoms, 49 k-points) to 3.4 min (48 atoms, 35 k-points) on 16 vCPUs (AMD EPYC), summing to 6.5 min.", "r²SCAN single point, 3 runs (cell with vacuum): from 15 s (28 atoms, 100 k-points) to 1.9 min (48 atoms, 70 k-points) on 16 vCPUs (AMD EPYC), summing to 3.0 min.", "r²SCAN single point, 5 runs: from 23 s (4 atoms, 3,000 k-points) to 2.2 min (16 atoms, 196 k-points, cell with vacuum) on 4 vCPUs, summing to 5.8 min.", "Together these used 3.4 vCPU-hours.", "These runs were for 4 cuts of its faces together."]}}